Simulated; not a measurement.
{"formula": "Zr2RuB6", "space_group": "Pbam", "property": "relaxed structure and formation energy", "method": {"name": "r²SCAN", "program": "dft", "known_error": "On alloys and other crystals with few anions or none in our tests, it missed measured formation enthalpies by 0.05 eV per atom and volumes by 1.5% on average. Its competing phases and elements may have used any of our builds. Put on one zero, their energies agreed within 0.13 meV per atom in nine of ten, but about one magnetic run in fifty ended in another state."}, "notes": ["A learned potential took the relaxation's first steps, and DFT finished it. No distortion of lower symmetry was looked for, except any that an order of spins or orbitals brings, so the crystal may be unstable against one.", "The hull is built from a list of measured and predicted phases of these elements, in the same method. Most of those were relaxed by a learned potential and then loosely by DFT, which in a few left the potential's cell as it was.", "In our tests the cohesive energies of 22 transition metals missed by 0.4 eV per atom on average, and a compound carries its elements' errors in proportion.", "The states at the Fermi level are averaged over about 0.1 eV.", "A label such as Zr1 counts that element's sites, in the structure's order.", "Our list of phases has no other structure of this formula, so none was compared."], "values": {"formation_energy_eV_per_atom": -0.8, "energy_above_hull_meV_per_atom": 12, "cohesive_energy_eV_per_atom": 6.89, "band_gap_eV": 0.0, "states_at_fermi_level_per_eV_per_atom": 0.21, "unenhanced_sommerfeld_coefficient_mJ_per_K2_per_mol_of_atoms": 0.5, "density_g_per_cm3": 6.6, "volume_Å3_per_atom": 9.73, "magnetic_order": "none", "dimensions_of_bonding": 3, "is_polar": false, "nearest_neighbours_Å": {"B–B": 1.72, "Ru–B": 2.29, "Zr–B": 2.5}, "neighbours": {"Zr1": "12 B at 2.50 to 2.53 Å, 2 Ru at 2.77 and 2.80 Å and 6 Zr at 3.05 to 3.47 Å", "Zr2": "14 B at 2.63 to 2.70 Å, 3 Ru (1 at 3.01, 1 at 3.04 and 1 at 3.09 Å) and 6 Zr at 3.38 to 3.73 Å", "Ru": "10 B at 2.29 to 2.33 Å and 5 Zr at 2.77 to 3.09 Å", "B1, B2, B4 and B5": "3 B at 1.72 to 1.84 Å, 2 Ru at 2.29 to 2.33 Å and 4 Zr at 2.50 to 2.70 Å", "B3": "3 B (1 at 1.74, 1 at 1.76 and 1 at 2.03 Å, the nearest two 126° apart) and 6 Zr (2 at 2.52, 2 at 2.53 and 2 at 2.68 Å)", "B6": "3 B (1 at 1.76, 1 at 1.79 and 1 at 1.84 Å), 2 Ru at 2.29 Å and 4 Zr (2 at 2.52 and 2 at 2.63 Å)"}, "shortest_distances_of_other_pairs_Å": {"Ru–Ru": 3.47}, "lowest_mixture_of_other_formulas": [{"formula": "ZrB2", "space_group": "P6/mmm", "share_of_atoms": 0.667, "formation_energy_eV_per_atom": -1.063, "structure_is_from": "the Materials Project"}, {"formula": "RuB2", "space_group": "Pmmn", "share_of_atoms": 0.333, "formation_energy_eV_per_atom": -0.312, "structure_is_from": "the Materials Project"}], "energy_above_that_mixture_meV_per_atom": 12}, "structure": {"cell": {"a": 8.98, "b": 11.247, "c": 3.47}, "sites": [["Zr", "4g", 0.0557, 0.128, 0], ["Zr", "4g", 0.1767, 0.4129, 0], ["Ru", "4g", 0.1421, 0.6793, 0], ["B", "4h", 0.0203, 0.2886, 0.5], ["B", "4h", 0.0523, 0.5642, 0.5], ["B", "4h", 0.1071, 0.9709, 0.5], ["B", "4h", 0.1328, 0.8172, 0.5], ["B", "4h", 0.2031, 0.2379, 0.5], ["B", "4h", 0.2491, 0.0783, 0.5]], "relaxed_in": "r²SCAN", "before_relaxation": {"source": "a calculated one from the Open Quantum Materials Database", "space_group": "Pbam", "cell": {"a": 9.005, "b": 11.276, "c": 3.477}, "sites": [["Zr", "4g", 0.0557, 0.1277, 0], ["Zr", "4g", 0.1769, 0.4128, 0], ["Ru", "4g", 0.1417, 0.6792, 0], ["B", "4h", 0.0207, 0.2886, 0.5], ["B", "4h", 0.0522, 0.5641, 0.5], ["B", "4h", 0.1069, 0.971, 0.5], ["B", "4h", 0.1326, 0.8173, 0.5], ["B", "4h", 0.2034, 0.2378, 0.5], ["B", "4h", 0.2492, 0.0782, 0.5]]}}, "notes_on_the_results": {"notes": ["The formation energy is relative to ω-Zr (lower in r²SCAN than its usual form), hcp Ru and α-rhombohedral B.", "The relaxed crystal is itself among the listed phases, one from OQMD.", "No lower state came from starting with parallel or opposed spins."]}, "run_times": {"relaxation_and_ground_state": ["The learned potential PET-MAD, first guess at the structure, which DFT may not use (36 atoms): 13 s on 4 vCPUs (Intel Xeon).", "r²SCAN single point (36 atoms, 32 k-points, spin-polarised): 69 s on 4 vCPUs (Intel Xeon).", "r²SCAN single point, 11 runs: from 6 s (36 atoms, 96 k-points, light settings) to 72 s (36 atoms, 96 k-points, spin-polarised, light settings) on 16 vCPUs, summing to 4.1 min.", "r²SCAN relaxation (36 atoms, 126 k-points, 6 steps): 61 s on 16 vCPUs (Intel Xeon).", "r²SCAN single point with band energies (36 atoms, 144 k-points, bands at 137 k-points): 26 s on 16 vCPUs (AMD EPYC).", "Together these used 94 vCPU-minutes."]}}